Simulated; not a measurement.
{"material": "amorphous In₄₀Sn₃₄Si₂₆ oxide", "nominal_atomic_percent": {"In": 14.29, "O": 64.29, "Si": 9.29, "Sn": 12.14}, "how_its_cells_were_made": "The learned potential PET-MAD-S 1.6 cooled 6 melts of about 98 atoms (starting temperature 3600 to 4200 K) at 79 to 93 K/ps, with its pressure corrected to DFT's, to 45% of their starting temperature, and then to 300 K in a few ps. VASP, in r²SCAN+rVV10 without spin, then relaxed each glass's atoms and volume at 0 K. Springs kept the hot anions from pairing. So fast a quench leaves more disorder than a real glass has, and the composition may really crystallise or unmix.", "cell": "Number 5 of 6. One cell's values scatter about the glass's.", "atoms_in_the_cell": {"In": 14, "O": 65, "Si": 10, "Sn": 12}, "structure": {"method": "A learned potential's quench, last relaxed in r²SCAN+rVV10 by our DFT code.", "cubic_cell_side_angstrom": 10.965, "positions_angstrom": {"In": [[3.85, 8.65, 10.15], [1.85, 6.04, 6.09], [5.51, 2.16, 2.24], [2.49, 8.0, 2.85], [8.96, 9.5, 3.97], [0.93, 0.81, 3.14], [10.14, 0.53, 6.8], [4.07, 0.14, 7.65], [5.38, 2.99, 9.68], [8.18, 4.48, 1.06], [10.88, 1.77, 0.32], [6.31, 9.92, 1.19], [8.54, 2.0, 3.77], [1.96, 2.78, 8.14]], "O": [[2.92, 6.33, 7.8], [3.52, 4.0, 9.05], [10.43, 8.97, 5.39], [7.09, 1.43, 9.61], [10.67, 2.46, 2.35], [5.91, 3.16, 7.7], [7.68, 6.66, 6.88], [10.8, 2.23, 7.75], [1.37, 4.07, 6.61], [2.33, 8.86, 0.66], [4.62, 5.8, 2.44], [5.29, 8.18, 0.57], [3.33, 5.57, 4.65], [4.96, 10.49, 9.52], [1.65, 6.22, 2.17], [1.96, 7.83, 5.02], [6.3, 1.93, 4.96], [0.62, 10.96, 1.24], [7.04, 6.51, 3.93], [7.61, 9.47, 10.46], [10.4, 8.47, 0.39], [9.69, 7.53, 8.73], [3.09, 4.15, 1.0], [0.64, 9.97, 7.37], [5.48, 5.72, 8.62], [4.35, 2.02, 0.28], [1.66, 2.48, 10.48], [6.12, 4.31, 0.23], [6.17, 0.46, 7.19], [8.07, 5.33, 9.31], [9.27, 7.42, 2.99], [3.78, 6.43, 10.29], [4.3, 3.18, 3.71], [3.57, 2.06, 6.73], [7.16, 0.92, 1.18], [5.74, 4.93, 5.75], [0.63, 0.53, 5.19], [2.78, 9.15, 8.51], [8.93, 2.78, 0.13], [5.0, 0.09, 2.46], [3.47, 10.21, 5.91], [8.42, 3.82, 6.76], [7.98, 8.73, 5.8], [9.39, 0.43, 10.61], [4.45, 8.23, 3.42], [0.54, 8.64, 2.4], [1.27, 4.08, 3.8], [9.96, 3.31, 4.66], [10.62, 5.01, 8.62], [6.25, 10.32, 4.83], [2.39, 1.9, 2.06], [8.88, 10.29, 8.14], [7.34, 6.46, 1.31], [9.86, 5.9, 0.08], [5.33, 7.73, 5.89], [2.4, 10.16, 3.58], [8.41, 0.69, 5.61], [10.6, 6.06, 6.04], [0.59, 9.97, 9.93], [6.4, 8.72, 7.99], [2.26, 0.69, 8.61], [9.97, 4.93, 2.46], [7.32, 8.87, 2.65], [9.51, 0.27, 3.13], [7.34, 3.22, 2.62]], "Si": [[9.57, 5.9, 9.42], [8.09, 1.39, 10.89], [1.57, 10.19, 8.67], [6.79, 0.58, 5.71], [0.8, 9.4, 0.86], [6.72, 8.01, 6.61], [7.67, 7.27, 2.69], [3.87, 5.6, 8.82], [2.83, 2.58, 0.68], [10.76, 3.79, 3.32]], "Sn": [[10.71, 6.76, 1.75], [6.86, 10.44, 8.83], [1.48, 9.68, 5.46], [2.95, 4.59, 2.91], [9.53, 9.4, 9.82], [5.13, 6.44, 4.41], [4.41, 10.09, 4.11], [6.99, 4.88, 7.58], [10.34, 4.05, 6.81], [4.89, 3.16, 5.75], [9.54, 7.61, 6.59], [5.35, 6.14, 0.62]]}}, "density": {"method": "The volume that VASP's r²SCAN+rVV10 gave after the learned potential's quench.", "known_error": "It was 4% from the measured density (root mean square) in 45 oxide glasses and dense films.", "g_per_cm3": 5.48}, "thermal_conductivity": {"method": "Calculated by the harmonic theory of Allen and Feldman, in r²SCAN+rVV10 without spin, by our plane-wave PAW DFT code. That relaxed the cell's atoms again at its volume, to 0.003 eV/Å, and found its force constants by perturbation theory, at 500 eV and Γ. They were interpolated to 4×4×4 wavevectors, with the long-ranged forces of the Born charges. A mode's diffusivity sums its couplings to the others by the heat flux, and we gave that sum's delta function a Gaussian's standard deviation of 1.2 meV, which is four spacings of the lower half of the modes. The modes have Bose–Einstein statistics, and the structure is frozen at every temperature. Anharmonicity, the long free paths of sound waves, any electrons' heat and a film's interfaces are left out.", "known_error": "It usually reads low, and it failed its check on films. For about 55 bulk oxide glasses at room temperature, it gave a median 0.8 of the measured value, and 0.65 to 1.1 for eight in ten. About a quarter of those were measured as diffusivities, which we multiplied by our own heat capacities. For 19 oxide and nitride films the median was 0.8 too, but that range was 0.5 to 1.6, and it predicted the changes between one laboratory's films no better than assuming none. In–Zn and In–Ga–Zn oxides read 0.45 to 0.75, and no oxide of Hf or Zr could be checked. Other temperatures are nearly unchecked, and the cold values can be much lower still, as Si₃N₄'s was at 100 K.", "at_300_k_w_per_m_k": 0.647, "along_x_y_and_z_at_300_k_w_per_m_k": [0.705, 0.612, 0.624], "by_temperature_w_per_m_k": {"100 K": 0.382, "150 K": 0.49, "200 K": 0.561, "250 K": 0.611, "300 K": 0.647, "400 K": 0.691, "500 K": 0.717, "600 K": 0.732}}, "dielectric_response": {"method": "Perturbation theory in r²SCAN+rVV10 by our DFT code, on a shifted 2×2×2 mesh, with the ions' part from the harmonic modes at Γ. One soft mode can dominate that part in a cell.", "known_error": "These weren't themselves checked against measurements. In 356 oxide cells both constants were a median 2% above those of a method in VASP, whose static constant erred by about 25% against measured oxides. That one was 1.6 to 1.8 times too high for five of nine films with much La or Zr, and only 0.4 to 0.6 of the four highest measured constants, those of Nb₂O₅, SrTa₂O₆, LaLuO₃ and a bismuth borate.", "electronic_dielectric_constant": 3.66, "static_dielectric_constant": 11.5, "mean_born_charges_e": {"In": 3.32, "O": -1.95, "Si": 3.22, "Sn": 4.0}}, "run_times": ["r²SCAN+rVV10 relaxation, perturbation theory with a field and Allen–Feldman sums in our DFT code (101 atoms): 560 s on 16 vCPUs (AMD EPYC)."]}